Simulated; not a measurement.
{"formula": "MgPd4Ag", "space_group": "Cmmm", "property": "orbital make-up of the electronic states", "method": {"name": "r²SCAN, with Löwdin's projections of the states", "program": "our DFT code", "known_error": "In our tests on 61 crystals, our DFT code and VASP agreed within 0.05 eV on a centre and 1 point on a share nine times in ten, but another choice of orbitals often changes a share by 10 to 60% of itself, and typically moves a centre by 0.1 eV, or by 0.3 for an early metal's d and 0.7 for a metal's p."}, "notes": ["Our DFT code projects the states on free atoms' orbitals, made orthogonal by Löwdin's method, and our own script averages over energy, so counts and shares are approximate.", "A shell's centre is the mean energy of the middle 80% of its filled states, over all its element's atoms, and its marks are the means around their 10% and 90% points. Its count includes its share of the bonds, so a formally empty shell has one too.", "Energies are from the Fermi level, and states are counted down to −12 eV. A shell may have gaps between its marks, so its centre is a mean and needn't be a level. Weight in a distant band can pull a mark far out, and the centre too.", "Densities of states are of both spins, and are converged to about 5%, except beside narrow peaks and in dips. Those at the Fermi level are averaged over about 0.1 eV, so beside a steep edge they take in its tail.", "The rest of the states lies in shells that aren't named, such as most elements' outer s, or in no orbital, as between the atoms. Most metals' empty p shells aren't projected on, so their neighbours' counts and shares take in part of that weight."], "structure": {"cell": {"a": 3.988, "b": 11.664, "c": 3.982}, "sites": [["Mg", "2a", 0, 0, 0], ["Pd", "4i", 0, 0.3334, 0], ["Pd", "4j", 0, 0.1668, 0.5], ["Ag", "2c", 0.5, 0, 0.5]], "relaxed_in": "r²SCAN", "starting_structure": "a calculated one from the Alexandria database"}, "values": {"filled_shells": {"Pd 4d": {"electrons_per_atom": 9.5, "centre_eV": -2.33, "lower_mark_eV": -4.3, "upper_mark_eV": -0.6}, "Ag 4d": {"electrons_per_atom": 9.8, "centre_eV": -4.72, "lower_mark_eV": -5.4, "upper_mark_eV": -2.5}}, "states_at_the_fermi_level_per_eV_per_atom": 0.45, "mean_states_per_eV_per_atom_in_ranges_from_the_fermi_level": {"−1.5 to 0 eV": 1.41, "−0.3 to 0 eV": 0.61, "0 to 0.3 eV": 0.39, "0 to 1.5 eV": 0.29}, "shares_at_the_fermi_level_percent": {"Pd 4d": 74, "Ag 4d": 2, "the rest": 24}, "states_at_the_fermi_level_per_eV_per_atom_of_its_element": {"Pd 4d": 0.5, "Ag 4d": 0.047}}, "ground_state": {"method": "r²SCAN", "program": "our DFT code", "energy_above_hull_meV_per_atom": 30, "magnetic_order": "none"}, "notes_on_the_results": {"notes": ["Within 1.5 eV of the Fermi level the density of states, per eV and atom and averaged over about 0.1 eV, is highest (1.76) at −0.90 eV. Within 1.5 eV of the Fermi level it is lowest (0.23) at +1.25 eV."]}, "run_times": {"this_property": ["Our DFT code, r²SCAN single point with density of states (6 atoms, 900 k-points, 17×17×17 k-mesh for the density of states): 18 s on 16 vCPUs (AMD EPYC)."]}}